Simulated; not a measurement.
{"film": "amorphous InGaZnO₄ of low density (5.53 g/cm³)", "defect": "one H in an oxygen vacancy", "method": "Plane-wave PAW DFT in VASP 6.6.1, with the potentials In_d, Ga_d_GW, Zn, O and H, at 450 eV, in a periodic amorphous cell of about 72 metal atoms, made self-consistent at the one k-point (¼, ¼, ¼). Each run begins with a rough one in PBEsol, which in a charged cell gives a BRMIX warning, as it starts from neutral atoms. Every run is a single point at a structure that r²SCAN relaxed in our DFT code, in a cell that a learned potential had quenched. A defect's structure is a minimum from a search about one site. It needn't be the lowest there, nor its charge the stable one. The cell has one defect for about 100 O, and a uniform background cancels any charge. Its O are matched to the perfect film's by the least movement, which also names any vacant site, and a distance from the defect is from the nearest of that site and its H. r²SCAN and LAK are meta-GGAs, and HSE06 is a screened hybrid. A shift is a core electron's binding energy, as XPS sees it, less its element's mean in the perfect cell. An initial-state shift has no hole, and is that of the depth of r²SCAN's 1s level, for the metals too. A shift with the hole comes from the cost in total energy of taking an electron from one atom's O 1s, In 3d, Ga 2p or Zn 2p shell and out of the cell, while the valence electrons relax, without spin, and the atoms and the other core electrons are held. That cost less the 1s level's depth is set against its mean over eight O, or two atoms of that metal, drawn at random from the perfect cell, and the difference is added to the initial-state shift. A defect's cell is aligned with the perfect one on the levels of the half of the atoms that lie furthest from the defect. The atoms described are any hydroxyl's O, the nearest metal to any H on metal and, where electrons are trapped, the nearby metal or pair of metals whose spheres gain most s electrons in r²SCAN. Beside an H, those must also match the metals that hold the electrons in our DFT code. If that leaves no O or no metal, the most changed one is added, which is that within 4 Å whose 1s level the defect moves most, up or down. In, Ga and Zn count as bonded to O within 2.65, 2.35 and 2.5 Å, and to H within 2.45, 2.2 and 2.25, and H to O within 1.3.", "film's_making": "The film is modelled by 8 cubic, periodic and stoichiometric cells of 168 atoms, with no surface and no hydrogen of their own. A learned potential cooled each from a melt, at 10 K/ps from 1,900 to 700 K, in a swollen box that it then released, which left it less dense, with wider voids. r²SCAN relaxed the cells to zero pressure, though a cube keeps a shear stress of about 1 GPa, and aged them: it put a vacancy (neutral, and +2) or a proton at each O, or a hydride beside each metal atom, relaxed, undid that and relaxed again, and kept any form that was over 0.04 eV lower with no O–O or metal–metal bond. A wider search can still find lower ones. A sputtered or ALD film isn't made so, and its structure may differ.", "known_errors": "An initial-state shift can have the wrong sign beside a defect: in our first 450 or so defects, r²SCAN's hole added 0.4 to 1.0 eV at a hydroxyl, and took 0.3 to 1.0 eV from a metal with trapped electrons, 0.2 ± 0.1 from a hydride's metal and 0.1 ± 0.2 from an O beside a vacancy. Beside a charged defect that was alone, with no free carriers, the shifts would be roughly 0.2 eV higher for each positive charge and lower for each negative one, which can be 100% of them, and that isn't added. The few drawn atoms leave the zero of the shifts with a hole unsure by about 0.04 eV, or 8% of a shift of 0.5 eV. In five defects' cells, a cutoff of 600 eV or four k-points moved r²SCAN's shifts by at most 0.01 eV, or 2% of their mean size. Between gases, such shifts were within about 5% of those of PySCF with all electrons, though each metal had only two or three gases. No larger cell was tried, and no second code has repeated a film.", "lab_check": "Against hydroxyls' measured O 1s shifts in eight crystalline hydroxides and oxyhydroxides, r²SCAN's were 14% (0.16 eV) off on average, mostly too small, which passes our bar of 25%. LAK's and HSE06's were 12% off. In amorphous InGaZnO₄, ZnGa₂O₄ and ZnAl₂O₄, seven separations of O 1s from a metal's line, less the same in that metal's own oxide, were 92% (0.23 eV) off in r²SCAN, which misses that bar, though the sources themselves scatter by 0.1 to 0.3 eV. The shifts of metal–metal bonds in GaSe and InSe had the right sign and were 33% too small, but are too few for a test. No shift at a vacancy or a hydride was checked.", "series": "XPS shifts: single H atoms in oxygen vacancies in amorphous InGaZnO₄ of low density (5.53 g/cm³)", "cell": {"name": "cell 3, site 84", "atoms_with_no_defect": "In24 Ga24 Zn24 O96", "side_Å": 13.13, "film's_density_g/cm³": 5.53}, "charge": "−1", "hydrogen_is": "H on metal", "metals_about_the_vacant_site_in_the_perfect_film": "In3Ga", "atoms_within_4_Å_of_the_defect_or_described_below,_by_their_numbers_in_this_cell,_xyz_in_Å": "the vacant site: 0.43 -0.07 -0.49; H 167: 0.00 0.00 0.00; Ga 38: -1.45 0.06 -0.50; In 15: 1.96 1.79 -1.42; In 1: 2.42 -1.82 -1.04; O 139: 2.40 1.41 0.64; O 144: 0.61 -2.27 -2.13; O 160: 1.64 -2.19 0.84; O 106: -1.64 -0.21 -2.40; O 125: 2.79 -0.09 -2.05; O 152: -1.36 -0.75 2.42; O 79: -2.16 1.74 -0.85; Ga 24: 1.05 2.31 1.54; In 13: -0.25 -2.89 0.68; O 143: -3.04 -0.71 0.16; O 77: -0.84 2.64 1.62; Ga 37: -0.56 -1.41 -3.30; O 72: 0.86 3.21 -0.29; O 133: 0.85 1.14 3.01; O 98: 0.86 1.97 -3.19; In 5: -1.21 1.22 3.23; In 11: -1.33 3.55 -0.27; Zn 58: -2.65 -2.78 0.33; O 145: 4.14 -1.02 0.34; Ga 36: -2.73 1.31 -2.58", "about_this_form": ["Its H is bonded as at charge +1, and metals nearby trap the two further electrons. Except in Ga-rich films with no In, such forms nearly always lie over their site's form at +1 in HSE06, even with the Fermi level at the conduction edge.", "The film doesn't go back once this defect is undone, so its changes include a lasting rearrangement."], "atoms": [{"line": "O 1s of atom 143", "is": "the most changed O within 4 Å", "neighbours_(and_how_many_O_each_metal_has)": "Ga at 1.86 Å (4 O), Ga at 1.89 Å (3 O), Zn at 2.11 Å (3 O), Zn at 2.11 Å (4 O)", "from_the_defect_Å": 3.13, "in_the_perfect_film": "Ga at 1.84 Å (4 O), Ga at 1.84 Å (4 O), Zn at 1.93 Å (4 O)", "moved_from_there_Å": 0.26, "initial-state_shift_in_r²SCAN_eV": 0.58, "of_which_the_change_from_the_perfect_film_eV": 0.42, "shift_with_the_hole_eV": {"r²SCAN": 0.59, "LAK": 0.56, "HSE06": 0.59}}, {"line": "Ga 2p of atom 38", "is": "the nearest metal to an H on metal", "neighbours": "O at 1.86, 1.89 and 1.92 Å; H at 1.54 Å; nearest metal Ga at 2.75 Å", "from_the_defect_Å": 1.54, "in_the_perfect_film": "O at 1.81, 1.84, 1.86 and 1.93 Å; nearest metal Ga at 2.74 Å", "moved_from_there_Å": 0.32, "initial-state_shift_in_r²SCAN_eV": 0.47, "of_which_the_change_from_the_perfect_film_eV": 0.19, "shift_with_the_hole_eV": {"r²SCAN": 0.33, "LAK": 0.34, "HSE06": 0.31}}, {"line": "In 3d of atom 13", "is": "a metal with a share of the trapped electrons", "neighbours": "O at 2.02, 2.21 and 2.32 Å; nearest metal Zn at 2.43 Å", "from_the_defect_Å": 2.98, "in_the_perfect_film": "O at 2.05, 2.09, 2.19, 2.21, 2.26 and 2.32 Å; nearest metal Ga at 2.90 Å", "moved_from_there_Å": 3.01, "s_electrons_gained_in_r²SCAN": 0.23, "initial-state_shift_in_r²SCAN_eV": 0.18, "of_which_the_change_from_the_perfect_film_eV": 0.28, "shift_with_the_hole_eV": {"r²SCAN": -0.3, "LAK": -0.32, "HSE06": -0.36}}, {"line": "Zn 2p of atom 58", "is": "a metal with a share of the trapped electrons", "neighbours": "O at 1.84, 2.06 and 2.11 Å; nearest metal In at 2.43 Å", "from_the_defect_Å": 3.86, "in_the_perfect_film": "O at 1.97, 1.99, 2.02 and 2.05 Å; nearest metal Ga at 2.76 Å", "moved_from_there_Å": 2.07, "s_electrons_gained_in_r²SCAN": 0.11, "initial-state_shift_in_r²SCAN_eV": 0.49, "of_which_the_change_from_the_perfect_film_eV": 0.09, "shift_with_the_hole_eV": {"r²SCAN": -0.14, "LAK": -0.22, "HSE06": -0.21}}], "other_atoms_within_4_Å": {"columns": "the atom (and its neighbours), its distance from the defect in Å, its initial-state shift in r²SCAN, and the change in that from the perfect film, in eV", "rows": ["In 15 (5 O, was 6 O) 2.58 0.11 0.08", "In 1 (5 O) 2.71 -0.03 0.11", "O 139 (In2Ga, was In3Ga) 2.71 -0.17 -0.37", "O 144 (InGaZn) 2.76 -0.29 -0.03", "O 160 (In3) 2.78 -0.18 0.07", "O 106 (Ga3) 2.82 0.22 0.07", "O 125 (In2Ga) 2.83 0.21 0.26", "O 152 (In2Zn, was In3) 2.87 -0.21 0.20", "O 79 (InGa2) 2.90 -0.15 0.07", "Ga 24 (5 O) 2.97 0.01 -0.19", "O 77 (In3Ga) 3.21 -0.25 -0.16", "Ga 37 (4 O) 3.27 -0.21 0.12", "O 72 (In3Ga) 3.31 -0.18 -0.14", "O 133 (In2Ga, was In3Ga) 3.33 -0.39 -0.39", "O 98 (In2Zn) 3.41 -0.31 0.05", "In 5 (6 O) 3.66 -0.23 0.00", "In 11 (6 O) 3.80 -0.13 -0.05", "O 145 (In3Zn, was In2Zn) 3.92 -0.24 0.01", "Ga 36 (4 O) 3.98 0.18 0.09"]}, "initial-state_shifts_in_r²SCAN_of_the_cell's_95_O": {"mean_change_from_the_perfect_film_of_the_13_within_4_Å_eV": 0.01, "greatest_eV": {"here": 0.9, "at_the_same_sites_in_the_perfect_film": 0.8}, "number_over_+0.8_eV": {"here": 1, "at_the_same_sites_in_the_perfect_film": 1}}, "rough_addition_to_the_shifts_beside_the_defect_if_it_were_alone,_with_no_background_or_free_carriers,_as_a_point_charge_in_the_film's_calculated_static_permittivity_eV": -0.24, "mean_seconds_for_one_hole_on_16_vCPUs,_with_the_last_two_starting_from_r²SCAN's_orbitals": {"the start in PBEsol": 272, "r²SCAN": 480, "LAK": 548, "HSE06": 2692}, "run_times": ["r²SCAN ground state, with core levels and field gradients, in VASP, 2 runs (168 atoms): 445 to 896 s each on 16 vCPUs (AMD EPYC).", "single points with a core hole in r²SCAN, then LAK, then HSE06, in VASP, 4 runs (168 atoms): 2,928 to 4,590 s each on 16 vCPUs (AMD EPYC, Intel Xeon).", "LAK ground state, with core levels and field gradients, in VASP (168 atoms): 515 s on 16 vCPUs (AMD EPYC).", "HSE06 ground state, with core levels and field gradients, in VASP (168 atoms): 3,530 s on 16 vCPUs (AMD EPYC)."]}